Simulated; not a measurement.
{"formula": "Ti3Pt4Bi4", "space_group": "I-42m", "property": "effective masses", "method": {"name": "r²SCAN without spin–orbit coupling or phonons, as the bare bands' conductivity masses, averaged over each edge's carriers at 300 K", "program": "The DFT code and BoltzTraP2 26.3.1", "known_error": "In our tests against HSE06 with spin–orbit coupling, r²SCAN's mean masses were 8% off for the electrons of 12 semiconductors and 13% off for the holes of nine, which were mostly too light."}, "notes": ["A carrier's mass is the harmonic mean over directions.", "The distance to the next band is the least at one k-point, among the states within 0.1 eV of the edge.", "Spin–orbit coupling on its heavy atoms can change the masses markedly.", "Coordinates of k are in the reciprocal axes of the conventional cell.", "The remaining notes are on the crystal's structure and ground state.", "Without spin–orbit coupling, the gap in r²SCAN of a compound of Pb, Bi or Po can be far wider than the real one, as it is in PbTe and Bi₂Te₃."], "values": {"electron_mass_mₑ": 0.48, "electron_masses_by_direction_mₑ": {"in the ab plane": 0.37, "along c": 1.1}, "electron_density_of_states_mass_mₑ": 0.51, "effective_density_of_conduction_states_at_300_K_per_cm3": 9e+18, "conduction_bottom_at": "zone-boundary point k = (0, 0, 1)", "distance_to_the_next_conduction_band_eV": 0.27, "hole_mass_mₑ": 0.68, "hole_masses_by_direction_mₑ": {"in the ab plane": 0.45, "along c": 31}, "hole_density_of_states_mass_mₑ": 1.9, "effective_density_of_valence_states_at_300_K_per_cm3": 6.8e+19, "valence_top_at": "zone-boundary point k = (0.5, 0.5, 0.5)", "distance_to_the_next_valence_band_eV": 0.06}, "structure": {"cell": {"a": 6.371, "c": 12.372}, "sites": [["Ti", "2a", 0, 0, 0], ["Ti", "4d", 0, 0.5, 0.25], ["Pt", "8i", 0.2249, 0.2249, 0.132], ["Bi", "4c", 0, 0.5, 0], ["Bi", "4e", 0, 0, 0.2779]], "relaxed_in": "r²SCAN", "starting_structure": "a calculated one from the Open Quantum Materials Database"}, "ground_state": {"method": "r²SCAN", "program": "dft", "energy_above_hull_meV_per_atom": 50, "magnetic_order": "none"}, "run_times": {"this_property": ["r²SCAN single point with band energies (11 atoms, 5×5×5 k-mesh, bands at 27 k-points): 13 s on 4 vCPUs (AMD EPYC).", "r²SCAN single point with band energies, 5 runs (11 atoms, 5×5×5 k-mesh): from 20 s to 48 s (both of those: bands at 320 k-points) on 16 vCPUs, summing to 2.6 min.", "BoltzTraP2, band interpolation and Boltzmann transport (11 atoms, 7 bands, 553 irreducible k-points): 15 s on 4 vCPUs (Intel Xeon).", "Together these used 44 vCPU-minutes."]}}